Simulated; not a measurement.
{"formula": "GeSiO4", "space_group": "P3_121", "property": "point defect", "of": {"defect": "interstitial H"}, "method": {"name": "r²SCAN supercell at one k-point, searched from several starting structures in PBEsol, corrected for its size, and set against HSE06's band edges", "program": "VASP 6.6.1, with our DFT code for the band edges and the permittivity, and pydefect 0.10.1 for the correction", "known_error": "Hydrogen's levels were 0.07 eV from measured ones on average in eight semiconductors, though in wide gaps it came out deep where a shallow state is also seen; formation energies were 0.5 eV off for Schottky and Frenkel pairs, nearly all in halides, and a like calculation of neutral oxygen vacancies was 0.8 eV off."}, "notes": ["Charges from +1 to −1 were calculated, in a supercell of 72 atoms whose images lie 9.9 Å apart. There, at one mean-value k-point, away from Γ, VASP relaxed twelve defect structures with PBEsol, and then, with r²SCAN, the best at each charge that the defect held. A relaxation stops, often at its first step in the second functional, once it is predicted to gain under 4 meV more in the first or 8 meV in the second, and that gain is counted. One that runs out of steps may have up to 50 meV left. The size correction (after Kumagai and Oba) uses a static permittivity of 5.1 to 5.3 by axis.", "Only its likeliest places were calculated, so a lower one may have been missed. Only the nearest neighbours are listed, so longer bonds may be left out. HSE06 often makes so wide a gap too narrow, by a few tenths of an eV or, in the widest, by over 2 eV, so levels may lie further from one edge or both than is given, and one just inside the true gap may be missed. The edges' error also passes into the formation energies of charged states, and of those with a shallow or localised carrier.", "The remaining notes are on the crystal's structure and ground state.", "The gap in r²SCAN is typically 20 to 30% too narrow, by our tests."], "structure": {"cell": {"a": 4.95, "c": 11.063}, "sites": [["Ge", "3a", 0.4577, 0, "1/3"], ["Si", "3b", 0.4588, 0, "5/6"], ["O", "6c", 0.1063, 0.7015, 0.2791], ["O", "6c", 0.1254, 0.7195, 0.7867]], "relaxed_in": "r²SCAN", "starting_structure": "an ordered model of a disordered alloy, made by putting other elements into a structure from the Materials Project or the Crystallography Open Database and relaxing it with the learned potential PET-OMat"}, "values": {"host_band_gap_eV": 6.5, "stable_charges": [1, -1], "transition_levels": [{"charges": "+1/-1", "above_valence_band_eV": 4.63, "below_conduction_band_eV": 1.88}], "formation_energy_with_fermi_level_at_valence_band_top_eV": {"+1": -2.24, "0": 3.29, "-1": 7.02}, "formation_energy_with_fermi_level_in_mid_gap_eV": 1.02, "growth_for_these_energies": {"favours_the_defect": "most", "chemical_potentials_from_elements_at_0_K_eV": {"H": -0.71}, "in_equilibrium_with": ["H₂ gas at 1000 K and 1 bar"]}}, "ground_state": {"method": "r²SCAN", "program": "our DFT code", "energy_above_hull_meV_per_atom": 41, "magnetic_order": "none"}, "notes_on_the_results": {"notes": ["Aligned by the mean electrostatic potential, HSE06's valence-band top lies 0.86 eV below r²SCAN's, and its conduction-band bottom 0.36 eV above r²SCAN's, whose gap is 5.28 eV with the supercell's settings. Unless it is said below, a deep level stays put while those edges move, so its depth changes by that edge's shift.", "The level (+1/−1) takes more than one electron at once (negative U), and there the charge 0 lies 0.90 eV higher.", "At a charge of +1, it has 1 O at 1.02 Å. At a charge of −1, it has 1 Ge at 1.54 Å, and one O atom has moved 0.8 Å away from it.", "H₂ is taken as no richer than at 1000 K and 1 bar, and all else is at 0 K. Steam and hydrogen's other gaseous compounds are counted only as solids at 0 K, so in a crystal that hydrogen reduces easily the true formation energy is higher. With the Fermi level less than 2.24 eV above the valence-band top its energy is below zero, so it would form until it had pushed the Fermi level back."]}, "run_times": {"this_property": ["Our DFT code, r²SCAN single point (18 atoms, 50 k-points): 7 s on 4 vCPUs (AMD EPYC).", "Our DFT code, HSE06 single point with band energies (18 atoms, 36 k-points, bands at 1 k-point): 31 s on 16 vCPUs (AMD EPYC).", "Our DFT code, r²SCAN single point with band energies (18 atoms, 108 k-points, bands at 4 k-points): 14 s on 4 vCPUs (AMD EPYC).", "Our DFT code, r²SCAN DFPT Γ-point phonons, permittivity and Born charges with their ground state (18 atoms, 50 k-points, 50-point k-mesh for the density and further k-points of its own for the field's response): 34 s on 16 vCPUs (AMD EPYC).", "pydefect, finite-size charge corrections, 12 runs: 2 to 3 s each on 4 vCPUs (AMD EPYC), summing to 29 s.", "Its runs, timed or not, include those on the perfect crystal, and any on an element, but not those behind its hull of competing phases."]}}